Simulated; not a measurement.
{"formula": "CeTeCl", "space_group": "Pnma", "property": "magnetic ordering temperature, exchange couplings and magnons", "method": {"name": "r²SCAN linear response, with a classical Monte Carlo", "program": "The DFT code and UppASD 6.0.2", "known_error": "Our tests had too few crystals with such spins to give its error."}, "notes": ["These values belong to the calculated collinear order, which may well not be the real one, and another order would have others.", "The spins are turned slightly, with all the electrons free to relax, and the energy is mapped on E = −Σ J e·e over pairs of unit vectors, so a positive J favours parallel spins.", "The response is on a k-mesh of 54 points, with 252 empty bands and a smearing of 0.05 eV.", "The Curie–Weiss temperature is much rougher than an ordering temperature, and can have the wrong sign where couplings compete.", "With the same couplings, quantum spins S would have mean-field and Curie–Weiss temperatures (S + 1)/S times as large as these classical ones.", "The remaining notes are on the crystal's structure and ground state.", "r²SCAN leaves the 4f electron of trivalent Ce at the Fermi level, which can make an insulator a metal. A partly filled 4f shell has several states in r²SCAN, and a calculation can end in one that is up to 0.1 eV per atom above the lowest.", "With spin–orbit coupling a gap in r²SCAN+rVV10 is usually too narrow, so it needn't be nearer the real one than the gap without.", "r²SCAN+rVV10 can choose the wrong magnetic order, or give one to a crystal that really has none."], "caution": "Some of these results are doubtful; see the notes after them.", "values": {"neel_temperature_K": null}, "structure": {"cell": {"a": 7.911, "b": 4.468, "c": 9.347}, "sites": [["Ce", "4c", 0.238, 0.25, 0.1316], ["Te", "4c", 0.4626, 0.25, 0.8318], ["Cl", "4c", 0.3645, 0.25, 0.4408]], "relaxed_in": "r²SCAN+rVV10", "starting_structure": "a calculated one from the Materials Project"}, "ground_state": {"method": "r²SCAN+rVV10", "program": "dft", "energy_above_hull_meV_per_atom": 0, "magnetic_order": "antiferromagnetic", "kind_of_order_is_decided_in_this_method": false}, "notes_on_the_results": {"notes": ["Because of the f moments of Ce, none of the figures below is given as a value.", "In this calculation it is an insulator. Its spins are Ce 1.00 μB, with what they induce around them. Spin–orbit coupling is left out, and the functional describes the f moments of Ce badly, so what follows may be far from the truth.", "The chief couplings in meV, each with the first atom's number of such neighbours and how their spins lie: Ce–Ce −0.03 (2 at 4.47 Å, opposed), +0.19 (2 at 4.53 Å, opposed), −0.02 (1 at 5.02 Å, parallel), +0.02 (1 at 5.02 Å, opposed), +0.03 (2 at 5.18 Å, opposed), 0.00 (2 at 5.18 Å, parallel), −0.01 (2 at 5.31 Å, half opposed), −0.09 (4 at 6.36 Å, parallel).", "All of one atom's couplings add up to: Ce −0.80 meV. In such a sum each counts as positive where it favours this order. The model fades them out between 7 and 14 Å, and each sum is of the faded ones, though the chief couplings are given whole. Pairs that the crystal's symmetry relates have different couplings in this order, which no Heisenberg model on a rigid lattice would give. The couplings are therefore averaged, and then add up to: Ce −0.72 meV. In the model, parallel spins lie 0.33 meV per spin below this order, with the structure held.", "Cooled in UppASD, the model ends in a spiral or canted state, 0.78 meV per spin below this order. In that state the Ce–Ce pairs at 4.53 Å that are opposed in this order have a mean cosine of +1.00, and the Ce–Ce pairs at 6.36 Å that are parallel in this order have a mean cosine of −1.00. That is for the averaged couplings. With those that were calculated, a small turn lowers this order's energy markedly, so a canted state or another order may lie lower.", "In a classical Monte Carlo (UppASD) the cooled state orders at 2.0 K, against 3.3 K in mean field. That state isn't the collinear order that was calculated. Couplings from small turns may not hold so far from the calculated order, so they suggest only that turning some spins would lower it. In one direction the order has next to no stiffness, so the Monte Carlo's figure depends much on the shape of the sample that was simulated, and isn't given as a value. The Curie–Weiss temperature is −0.17 K for these classical spins.", "In our tests this response put near neighbours' couplings up to about 4 meV too far in favour of the order that it started from. With couplings as weak as these, that can decide whether the order is stable, and raise its temperature and its magnons' energies and speeds.", "The remaining notes are on the crystal's structure and ground state.", "The magnetic order is undecided, since the states that were compared may fill their orbitals differently.", "The ground state's band edges weren't searched for again with spin–orbit coupling, so its gap with that may be too wide.", "Beside the open 4f shell of trivalent Ce, the gap in r²SCAN+rVV10 usually opens at the 4f levels, and one of this size was typically a third of HSE06's in our tests."]}, "run_times": {"this_property": ["r²SCAN single point (24 atoms, 24 k-points, spin-polarised, light settings): 5.7 min on 16 vCPUs (AMD EPYC).", "r²SCAN single point with exchange couplings (24 atoms, 54 k-points, spin-polarised): 37 min on 16 vCPUs (AMD EPYC).", "UppASD, classical Heisenberg Monte Carlo temperature scan with the model's ground state (8 spins and 544 couplings per cell, supercells of some thousands of spins): 34 s on 16 vCPUs (AMD EPYC).", "Together these used 12 vCPU-hours."]}}